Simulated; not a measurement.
{"formula": "GaF3", "space_group": "R-3c", "property": "an insulator's gap by self-consistent GW, the same whatever the starting functional", "method": {"name": "QSGW, starting from the crystal as relaxed in r²SCAN", "program": "VASP 6.6.1; our DFT code", "as_run": ["QSGW, by VASP on top of our DFT code's G₀W₀, on the structure that r²SCAN relaxed in our DFT code, without spin–orbit coupling or phonons. Starting from HSE06, the levels and orbitals are iterated in both G and the screening."], "by_quantity": ["band gap, least direct gap: QSGW"], "in_general": "Quasiparticle self-consistent GW iterates the levels and orbitals until they reproduce themselves, so it doesn't depend on the starting functional. Its screening lacks the attraction between electrons and holes and is too weak, so its gaps were 0.55 eV wider than measured ones on average over 154 crystals (Großmann and colleagues, 2025). Spin–orbit coupling and phonons, which both narrow gaps, are left out. Our DFT code calculates the first step and VASP the further cycles. Our own scripts extrapolate the first step in plane waves and k-points, add the cycles' change, corrected for their coarse mesh, and interpolate onto denser bands."}, "notes": ["QSGW, by VASP on top of our DFT code's G₀W₀, on the structure that r²SCAN relaxed in our DFT code, without spin–orbit coupling or phonons. Starting from HSE06, the levels and orbitals are iterated in both G and the screening."], "structure": {"cell": {"a": 4.937, "c": 13.103}, "sites": [["Ga", "6b", 0, 0, 0], ["F", "18e", 0.3807, 0, 0.25]], "relaxed_in": "r²SCAN", "starting_structure": "a measured one from the Crystallography Open Database"}, "values": {"band_gap_by_QSGW_in_eV": 12.49, "least_direct_gap_by_QSGW_in_eV": 12.54}, "notes_on_the_results": {"notes": ["Band gap by QSGW: 12.49 eV, indirect, from the zone-boundary point k = (0, 0.5, 1) to Γ. The least direct gap is 12.54 eV, at Γ. Other k-points, in another valley or along a flat band, lie so near an edge in energy that whether the gap is direct is too close to tell. Here k is in the reciprocal axes of the conventional cell.", "Between the two edge states HSE06 gives a gap of 7.76 eV, one step of GW from it gives 10.86 and QSGW gives 12.49."], "on_the_method": {"caveats": ["The numerical error is about ±0.15 eV, its largest part from the first step's extrapolations."], "uncertainty_of_the_calculation": {"band gap": "0.15 eV"}}}, "run_times": {"this_calculation": ["Our DFT code, G₀W₀@HSE06 quasiparticle energies with their ground state, 2 runs (8 atoms, 243 bands, 100 eV screening cutoff): 2.0 min (3×3×3 k-mesh) and 3.6 min (4×4×4 k-mesh) on 4 vCPUs (AMD EPYC).", "Our DFT code, G₀W₀@r²SCAN quasiparticle energies with their ground state, 3 runs (8 atoms, 2×2×2 k-mesh): from 16 s (243 bands, 100 eV screening cutoff) to 2.6 min (920 bands, 260 eV screening cutoff) on 4 vCPUs (AMD EPYC), summing to 3.9 min.", "Our DFT code, G₀W₀@r²SCAN quasiparticle energies with their ground state (8 atoms, 2×2×2 k-mesh, 1,717 bands, 400 eV screening cutoff): 4.8 min on 16 vCPUs (AMD EPYC).", "Our DFT code, r²SCAN single point with band energies (8 atoms, 100 k-points, bands at 14 k-points): 2 s on 4 vCPUs (AMD EPYC)."]}}